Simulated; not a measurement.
{"property": "core-level binding energies and their shifts (XPS)", "surface": "Si(100)-(2×1), with one F on each dimer atom", "species": "AlEt3 (triethylaluminium), after a reaction on the surface. It is split into C4H10AlF (with F from the slab, bonded to the surface's F) and C2H5 (bonded to the surface's Si). Within the adsorbate 1 Al–C bond opened. Within the slab 1 Si–F bond opened.", "structure_from": "r²SCAN+rVV10 in our DFT code relaxed it, after a search with a learned potential. That search was for the whole adsorbate and met this product on the way, so other products may lie lower, and the barrier to it wasn't calculated. In that functional it lies at -2.48 eV from the clean slab and the free adsorbate.", "series": ["Core levels of the products of the adsorption of compounds of Al on Si(100)-(2×1), with one F on each dimer atom, changing the ligands", "Core levels of the products of the adsorption of AlEt3 on Si(100), changing how the surface is ended"], "slab": "The slab was cut from the bulk crystal, with 7 atomic layers and an H-capped back. The lowest 2 layers and their H are held. Here its cell has 56 Si, 31 H, 8 F, Al and 6 C in all, on 1.18 nm², which makes 0.85 of the added species per nm².", "definition": "A binding energy is the energy that takes one electron out of that atom's core shell, with the other electrons relaxed and the nuclei held, as in the main line of an X-ray photoelectron spectrum (XPS). It counts from the clean face's vacuum level, with the substrate's own lines held where they are on the clean face, as spectra are aligned in practice. A measured spectrum counts from the sample's Fermi level, and so lies several eV lower, so it's the distances between the lines here, the substrate's included, that compare with one. A shift is this line less the other, so that a positive one is a higher binding energy. Its initial-state part is the change in the depth of the shell's Kohn–Sham level without a hole, and its final-state part is the rest, which is negative where the hole is better screened. Satellites, multiplets and vibrations are left out.", "method": "Plane-wave PAW DFT in VASP 6.6.1, in r²SCAN, HSE06 and PBEsol, all on that one structure, with a cutoff of 450 eV, real-space projectors, Gaussian smearing of 0.05 eV, a shifted 2×2 mesh, and the Coulomb kernel cut off across the vacuum. The PAW files are Si_GW, H, F, Al_GW and C. Each energy is the difference of two self-consistent total energies, with and without the hole (ΔSCF). The hole is spherical and has no spin, and the rest of the core is frozen. The runs have no spin. The electron leaves the slab. Our own classical correction turns the thin slab, with a hole in every cell, into a thick solid with one hole. It treats the hole as a charge in a layered dielectric (after Komsa and Pasquarello, Phys. Rev. Lett. 110, 095505, 2013), whose permittivity is the slab's own answer to a field in r²SCAN. With a hole the bands' fillings are held, with few or no empty bands, so VASP's warnings of too few bands and of their order are expected. The energy is minimised until a step gains under 3 meV, or for at most 16 steps (twice, if those still gain over 30), in PBEsol from the ground state's orbitals, and then in each other functional from the last one's. That aims at the state which grows out of the ground state, though where the hole pulls an empty level down, electrons can drift into it. HSE06 took one point of that mesh, plus r²SCAN's change from there to the whole mesh. Charges are Bader's, from critic2, and count the hole's own. They're only a rough guide to a shift, since a hole makes its atom's basin swell, and the border between two atoms of one element moves easily. So a species' gain of Bader electrons overstates what the hole draws from the slab, most of all where its atom is bonded to the surface. A bond here is a distance within about 0.4 Å of the sum of two covalent radii. For H that is 0.3 Å, so a line's fragment may be named without an H that bridges to the surface.", "scale": "The calculation gives only differences, so each functional is made to match one measured line of each element, which no shift depends on: Al 2p3/2 at 72.7 eV from the Fermi level in aluminium (as given by Preobrajenski et al., 2021), with HSE06 made to match r²SCAN on AlCl3 gas instead; C 1s at 290.84 eV in CH4 gas (as given by Wang and Chong, 2025); Si 2p3/2 at 107.1 eV in SiH4 gas (our estimate from the 107.3 eV that Ozaki et al., 2016 give for Si 2p, which we take for the doublet's centre); F 1s at 694.31 eV in HF gas (as given by Beach, 1985). ", "known_errors": "Our lab check was on bare and ended faces of Si, Ge, diamond and SiC, small organic molecules on Si and Ge, and bare III–V faces. r²SCAN missed 31 measured shifts between two lines of one element in one sample by 0.12 eV on average, or 25% of their mean size (HSE06 by 0.12 eV and PBEsol by 0.14 eV), and by 0.6 at most, and had the right sign in 24 of the 25 of 0.2 eV or more. It missed 6 distances between lines of unlike elements by 0.17 eV on average, or 0.06% (HSE06 by 0.16 eV and PBEsol by 0.24 eV), and by 0.3 at most. In a change of those from one species or surface to another it missed by 0.23 eV, or 25% of the changes' mean size. That met our own marks. It had no case like this one, with such a species on this sort of substrate, so these values' errors may be larger. The scale of Al is set in a metallic crystal, and carries over to other materials less well. On such scales r²SCAN's binding energies of gases were off from measurements by -0.1 to +0.1 eV for Sn, -1.2 to -0.3 eV for Ti, -1.1 to -0.3 eV for Cr, +0.3 to +0.4 eV for Fe and +0.2 to +0.9 eV for Co (at most 0.3%), and no other element was tested. A distance between such a line and another element's has that error too, and shifts between like compounds should be surer. On the molecules by which we chose the PAW files, r²SCAN's shifts differed on average from those of all-electron PySCF, whose whole core relaxes, by 0.15 eV for Al (6%; 6 molecules; 0.09 eV in the final-state part alone), 0.05 eV for C (1%; 10 molecules; 0.03 eV in the final-state part alone), 0.18 eV for Si (7%; 6 molecules; 0.11 eV in the final-state part alone) and 0.03 eV for F (3%; 8 molecules; 0.01 eV in the final-state part alone). In tests on a few insulators and semiconductors, a line moved by 0.03 eV on average and 0.16 at most with the holes twice as far apart, at the same coverage (21 holes, in PBEsol); by 0.03 eV on average and 0.10 at most with a thicker slab (9 holes, in PBEsol); by 0.01 eV on average and 0.08 at most with a finer k-mesh (15 holes, in PBEsol); by 0.03 eV on average and 0.13 at most with a cutoff of 600 eV and exact projectors (9 holes, in r²SCAN). No shift of a surface species from a free molecule was checked against measurements, and such a one also has the error of the face's vacuum level. The lines are for this coverage, and include the field of the species in the other cells. In three PBEsol tests outside metals, a quarter of the coverage moved a line by 0.14 to 0.37 eV, or 14 to 27% of the species' change to the vacuum level. A line also depends on its structure: bonds 0.02 Å shorter moved one molecule's Hf 4f by 0.22 eV.", "substrate": {"about": "Its own lines are of a hole on one atom near the clean slab's middle, which is only 6 Å under its outermost atoms, moved by their initial-state shifts to the mean of that element's atoms there.", "binding_energy_eV": {"Si 2p3/2": {"r²SCAN": 105.54, "HSE06": 105.72, "PBEsol": 105.63}}, "standard_deviation_of_those_atoms'_levels_in_r²SCAN_eV": {"Si": 0.11}, "electronic_permittivity_in_the_slab's_middle_in_r²SCAN": 11.1, "change_of_the_vacuum_level_from_the_clean_face's_in_r²SCAN_eV": -0.72}, "lines": [{"line": "Al 2p3/2", "atom": "Al1", "which_is": "Al in C4H10Al, bonded to 2 C, and to 2 F of the surface", "atoms_like_it_with_itself": 1, "bond_lengths_ang": {"C": [1.94, 1.95], "surface F": [1.73, 2.03]}, "height_over_the_clean_face's_outermost_heavy_atom_ang": 0.6, "binding_energy_eV": {"r²SCAN": 79.48, "HSE06": 79.49, "PBEsol": 79.31}, "shifts": [{"from": "free AlEt3's Al bonded to 3 C", "eV": {"r²SCAN": 0.57, "HSE06": 0.61, "PBEsol": 0.43}, "initial-state_part_in_r²SCAN_eV": 1.68, "final-state_part_in_r²SCAN_eV": -1.11}], "in_r²SCAN": {"bader_charge_without_and_with_the_hole_e": [2.34, 2.49], "species'_gain_of_bader_electrons_with_the_hole": 0.2, "correction_for_the_hole's_images_already_included_eV": 3.02}}, {"line": "C 1s", "atom": "C2", "which_is": "C in C2H5, bonded to 2 H and C, and to Si of the surface", "atoms_like_it_with_itself": 1, "bond_lengths_ang": {"H": [1.09, 1.1], "C": [1.53], "surface Si": [1.89]}, "height_over_the_clean_face's_outermost_heavy_atom_ang": 0.3, "binding_energy_eV": {"r²SCAN": 289.9, "HSE06": 289.99, "PBEsol": 289.94}, "shifts": [{"from": "free AlEt3's C bonded to 2 H, C and Al", "eV": {"r²SCAN": 0.54, "HSE06": 0.59, "PBEsol": 0.46}, "initial-state_part_in_r²SCAN_eV": 2.37, "final-state_part_in_r²SCAN_eV": -1.83}], "in_r²SCAN": {"bader_charge_without_and_with_the_hole_e": [-0.71, -1.37], "species'_gain_of_bader_electrons_with_the_hole": 0.3, "correction_for_the_hole's_images_already_included_eV": 2.8}}, {"line": "C 1s", "atom": "C3", "which_is": "C in C4H10Al, bonded to 2 H, C and Al", "atoms_like_it_with_itself": 2, "bond_lengths_ang": {"H": [1.1, 1.1], "C": [1.54], "Al": [1.94]}, "height_over_the_clean_face's_outermost_heavy_atom_ang": 1.1, "binding_energy_eV": {"r²SCAN": 288.93, "HSE06": 289.0, "PBEsol": 289.01}, "shifts": [{"from": "free AlEt3's C bonded to 2 H, C and Al", "eV": {"r²SCAN": -0.43, "HSE06": -0.39, "PBEsol": -0.47}, "initial-state_part_in_r²SCAN_eV": 0.81, "final-state_part_in_r²SCAN_eV": -1.24}], "in_r²SCAN": {"bader_charge_without_and_with_the_hole_e": [-0.67, -1.33], "species'_gain_of_bader_electrons_with_the_hole": 0.1, "range_of_the_like_atoms'_initial-state_shifts_from_this_one_eV": [0.0, 0.09], "correction_for_the_hole's_images_already_included_eV": 3.06}}, {"line": "C 1s", "atom": "C4", "which_is": "C in C2H5, bonded to 3 H and C", "atoms_like_it_with_itself": 1, "bond_lengths_ang": {"H": [1.09, 1.09, 1.09], "C": [1.53]}, "height_over_the_clean_face's_outermost_heavy_atom_ang": 1.3, "binding_energy_eV": {"r²SCAN": 290.35, "HSE06": 290.4, "PBEsol": 290.31}, "shifts": [{"from": "free AlEt3's C bonded to 3 H and C", "eV": {"r²SCAN": 0.0, "HSE06": 0.05, "PBEsol": -0.05}, "initial-state_part_in_r²SCAN_eV": 1.48, "final-state_part_in_r²SCAN_eV": -1.48}], "in_r²SCAN": {"bader_charge_without_and_with_the_hole_e": [0.07, -1.1], "species'_gain_of_bader_electrons_with_the_hole": 0.2, "correction_for_the_hole's_images_already_included_eV": 3.0}}, {"line": "C 1s", "atom": "C5", "which_is": "C in C4H10Al, bonded to 3 H and C", "atoms_like_it_with_itself": 2, "bond_lengths_ang": {"H": [1.09, 1.09, 1.09], "C": [1.54]}, "height_over_the_clean_face's_outermost_heavy_atom_ang": 2.2, "binding_energy_eV": {"r²SCAN": 290.07, "HSE06": 290.11, "PBEsol": 290.06}, "shifts": [{"from": "free AlEt3's C bonded to 3 H and C", "eV": {"r²SCAN": -0.27, "HSE06": -0.24, "PBEsol": -0.3}, "initial-state_part_in_r²SCAN_eV": 0.88, "final-state_part_in_r²SCAN_eV": -1.15}], "in_r²SCAN": {"bader_charge_without_and_with_the_hole_e": [0.13, -1.06], "species'_gain_of_bader_electrons_with_the_hole": 0.09, "range_of_the_like_atoms'_initial-state_shifts_from_this_one_eV": [0.0, 0.08], "correction_for_the_hole's_images_already_included_eV": 3.26}}, {"line": "Si 2p3/2", "atom": "Si6", "which_is": "surface Si bonded to 3 Si, and to C of the species", "atoms_like_it_with_itself": 1, "bond_lengths_ang": {"Si": [2.35, 2.36, 2.41], "species C": [1.89]}, "height_over_the_clean_face's_outermost_heavy_atom_ang": -1.4, "binding_energy_eV": {"r²SCAN": 105.61, "HSE06": 105.77, "PBEsol": 105.68}, "shifts": [{"from": "the substrate's own line", "eV": {"r²SCAN": 0.06, "HSE06": 0.05, "PBEsol": 0.05}, "initial-state_part_in_r²SCAN_eV": -0.19, "final-state_part_in_r²SCAN_eV": 0.25}], "in_r²SCAN": {"bader_charge_without_and_with_the_hole_e": [0.86, -0.72], "correction_for_the_hole's_images_already_included_eV": 2.53}}, {"line": "F 1s", "atom": "F7", "which_is": "surface F bonded to Al of the species", "atoms_like_it_with_itself": 1, "bond_lengths_ang": {"species Al": [1.73]}, "height_over_the_clean_face's_outermost_heavy_atom_ang": -1.0, "binding_energy_eV": {"r²SCAN": 690.69, "HSE06": 690.63, "PBEsol": 690.57}, "in_r²SCAN": {"bader_charge_without_and_with_the_hole_e": [-0.89, -0.08], "correction_for_the_hole's_images_already_included_eV": 2.73}}, {"line": "F 1s", "atom": "F8", "which_is": "surface F bonded to Si, and to Al of the species", "atoms_like_it_with_itself": 1, "bond_lengths_ang": {"Si": [1.68], "species Al": [2.03]}, "height_over_the_clean_face's_outermost_heavy_atom_ang": 0.1, "binding_energy_eV": {"r²SCAN": 692.91, "HSE06": 692.86, "PBEsol": 692.73}, "in_r²SCAN": {"bader_charge_without_and_with_the_hole_e": [-0.9, -0.12], "correction_for_the_hole's_images_already_included_eV": 2.75}}], "agreement_of_the_functionals": {"shifts_whose_sign_they_agree_on": 4, "shifts_whose_sign_they_disagree_on": 0, "other_shifts_within_0.1_eV_of_zero_in_one_or_more": 2, "their_mean_span": "0.09 eV, or 30% of the shifts' mean size"}, "clean_face's_top_atoms'_binding_energies_in_r²SCAN_eV": ["F bonded to Si, 0.0 Å deep: 691.65", "Si bonded to F and 3 Si, 1.5 Å deep: 106.64", "Si bonded to 4 Si, 2.7 Å deep: 105.44"], "structure": {"about": "In Å, with z along the outward normal. The atoms with lines are numbered, and the rest of the species and the slab's nearest atoms follow.", "cell_ang": [[10.872, 0.0, 0.0], [0.0, 10.872, 0.0], [0.0, 0.0, 25.0]], "atoms": ["Al1 0.00 0.00 0.00", "C2 -1.09 -4.14 -0.34", "C3 1.50 1.16 0.44", "C4 -1.26 -5.25 0.70", "C5 1.16 2.11 1.60", "Si6 -0.66 -4.71 -2.09", "F7 -0.10 -0.50 -1.65", "F8 -1.36 1.39 -0.58", "C -0.12 -1.74 2.35", "C -1.00 -0.97 1.36", "H -0.70 -2.20 3.15", "H 0.45 -2.54 1.86", "H 0.62 -1.09 2.83", "H -1.58 -0.21 1.91", "H -1.76 -1.63 0.93", "H -2.05 -5.95 0.42", "H -0.33 -5.81 0.84", "H -1.53 -4.81 1.67", "H -0.29 -3.45 -0.04", "H -2.00 -3.53 -0.42", "H 0.30 2.75 1.36", "H 0.91 1.56 2.51", "H 1.99 2.78 1.84", "H 2.36 0.54 0.72", "H 1.84 1.74 -0.42", "Si -1.68 1.72 -2.20", "Si 0.29 -2.98 -3.37", "Si -2.42 -5.65 -3.34", "F -3.81 -7.11 -0.66", "Si 1.07 -6.40 -2.15", "F 1.52 -6.72 -0.64", "F 1.79 -1.86 -0.56", "F 4.55 1.07 -0.61", "F -3.92 -1.44 -0.66", "Si 2.09 -2.09 -2.14", "Si -2.54 -0.12 -3.37", "Si -3.39 -7.45 -2.18", "Si -1.11 -1.54 -4.61", "Si 0.18 2.62 -3.31", "Si 2.99 -0.24 -3.29", "Si -1.13 -6.98 -4.81", "Si 1.59 -4.25 -4.85"]}, "run_times": ["the ground state of a slab in VASP, in PBEsol and then r²SCAN, with its answer to a field (102 atoms): 959 s on 16 vCPUs (Intel Xeon).", "the ground state of a slab in VASP, in PBEsol and then r²SCAN and then HSE06 (102 atoms): 622 s on 16 vCPUs (AMD EPYC).", "a core hole of a slab in VASP, in PBEsol and then r²SCAN, 8 runs (102 atoms): 251 to 652 s each on 16 vCPUs (AMD EPYC, Intel Xeon).", "a core hole of a slab in VASP, in PBEsol and then r²SCAN and then HSE06, 8 runs (102 atoms): 339 to 558 s each on 16 vCPUs (AMD EPYC, Intel Xeon)."]}